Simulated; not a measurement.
{"formula": "Ba7Au4O", "space_group": "C2/m", "property": "electric field gradients and quadrupole couplings", "method": {"name": "r²SCAN", "program": "dft", "known_error": "These runs use's own PAW data, which differ from the ground state's."}, "notes": ["The gradients are for atoms at rest. Vzz is the tensor's principal value of largest size. A coupling is the size of eQVzz/h, for the isotope's tabulated quadrupole moment Q (Stone, IAEA, INDC(NDS)-0833, 2021). A site's number counts its element's sites in the structure's order.", "Spin–orbit coupling is left out, which can move the gradients at and beside Au. In our tests it moved some heavy elements' by next to nothing, and Bi's in Bi₂Se₃ by over half."], "caution": "Some of these results are doubtful; see the notes after them.", "values": {"sites": {"Ba1": {"Vzz_1e21_V_per_m2": -20.8, "asymmetry": 0.17, "isotope": "137Ba", "quadrupole_coupling_size_MHz": 119, "highest_NQR_line_MHz": 59.7}, "Ba2": {"Vzz_1e21_V_per_m2": -2.18, "asymmetry": 0.61, "isotope": "137Ba", "quadrupole_coupling_size_MHz": 12.4, "highest_NQR_line_MHz": 6.58}, "Ba3": {"Vzz_1e21_V_per_m2": 0.8, "asymmetry": 0.37, "isotope": "137Ba", "quadrupole_coupling_size_MHz": 4.58, "highest_NQR_line_MHz": 2.34}, "Ba4": {"Vzz_1e21_V_per_m2": -13.9, "asymmetry": 0.01, "isotope": "137Ba", "quadrupole_coupling_size_MHz": 79.2, "highest_NQR_line_MHz": 39.6}, "Au1": {"Vzz_1e21_V_per_m2": -11.0, "asymmetry": 0.52, "Vzz_axis": "towards a neighbouring Ba", "isotope": "197Au", "quadrupole_coupling_size_MHz": 146, "highest_NQR_line_MHz": 76.2}, "Au2": {"Vzz_1e21_V_per_m2": -9.01, "asymmetry": 0.56, "Vzz_axis": "towards a neighbouring Ba", "isotope": "197Au", "quadrupole_coupling_size_MHz": 119, "highest_NQR_line_MHz": 62.6}, "O": {"Vzz_1e21_V_per_m2": 3.07, "asymmetry": 0.88, "isotope": "17O", "quadrupole_coupling_size_MHz": 1.9, "highest_NQR_line_MHz": 0.512}}}, "structure": {"cell": {"a": 17.4, "b": 5.479, "c": 12.129, "beta": 130.62}, "sites": [["Ba", "2a", 0, 0, 0], ["Ba", "4i", 0.1356, 0, 0.549], ["Ba", "4i", 0.2861, 0, 0.1483], ["Ba", "4i", 0.4357, 0, 0.7513], ["Au", "4i", 0.083, 0, 0.7896], ["Au", "4i", 0.2231, 0, 0.3602], ["O", "2b", 0, 0.5, 0]], "relaxed_in": "r²SCAN", "starting_structure": "a calculated one from the Alexandria database"}, "ground_state": {"method": "r²SCAN", "program": "dft", "energy_above_hull_meV_per_atom": 90, "magnetic_order": "none"}, "notes_on_the_results": {"notes": ["At Au1, a coarser mesh of k-points changes the gradient by 6%.", "At Au2, a coarser mesh of k-points changes the gradient by 5%.", "By Löwdin's projections in the DFT code, Au1's d orbitals hold 9.69 electrons, and dxy + dx²−y² − (dxz + dyz)/2 − dz² is −0.01, with z along the axis of Vzz; Au2's d orbitals hold 9.71 electrons, and dxy + dx²−y² − (dxz + dyz)/2 − dz² is 0.00, with z along the axis of Vzz. These counts move charge from anions to cations, so they compare only between sites with like neighbours, and to about 0.03 electron. A positive imbalance makes Vzz more positive, but uneven p orbitals, which aren't counted, often outweigh it.", "The gradient at Au1 and Au2 is less sure than the known error says. Those of linear gold(I) were 11 to 38% too small, and those of square-planar gold(III) up to 1.9 mm/s off, most of all where the measured one is near zero.", "At Ba1, Ba2, Ba3, Ba4 and O, a coarser mesh of k-points may change the gradient by up to a quarter, or by 0.04 × 10²¹ V/m² where it is small.", "Where the asymmetry is near 1, Vzz's sign and axis say little."]}, "run_times": {"this_property": ["r²SCAN single point with electric field gradients (12 atoms, 480 k-points): 65 s on 16 vCPUs (Intel Xeon).", "r²SCAN single point with electric field gradients on a coarser k-mesh as a check (12 atoms, 225 k-points): 83 s on 4 vCPUs (Intel Xeon).", "r²SCAN single point (12 atoms, 225 k-points): 26 s on 16 vCPUs (AMD EPYC).", "Together these used 30 vCPU-minutes."]}}